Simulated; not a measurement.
{"formula": "In2CrBr8", "space_group": "C2/m", "property": "magnetic ground state among collinear orders", "method": {"name": "r²SCAN+U+rVV10 (U = 1 eV on Cr)", "program": "dft", "known_error": "On oxides and halides with a U in our tests, it told rightly whether a magnet has a net moment or is an antiferromagnet in 158 of 184, missed measured ordered moments by 0.3 μB on average, and gave an order to 10 of 11 that really have none. Its competing phases and elements may have used any of our builds. Put on one zero, their energies agreed within 0.13 meV per atom in nine of ten, but about one magnetic run in fifty ended in another state."}, "notes": ["The moments are spins alone, and a site's is that within a sphere whose radius is about 0.4 of its atom's shortest bond.", "In our tests on five chlorides and bromides, the gap in r²SCAN with a U was up to 1.5 eV too narrow."], "caution": "Some of these results are doubtful; see the notes after them.", "values": {"magnetic_order": "antiferromagnetic", "kind_of_order_is_decided_in_this_method": true, "net_moment_μB_per_formula_unit": 0.0, "site_moments_μB": {"Cr": [3.59, -3.59]}, "list_of_orders": [{"order": "the ground state's order (spins opposed in all of the Cr–Cr pairs at 6.51 Å, none at 7.80 Å and none at 8.04 Å)", "energy_meV_per_magnetic_atom": -0.7}, {"order": "spins opposed in all of the Cr–Cr pairs at 6.51 Å, all at 7.80 Å and half at 8.04 Å", "energy_meV_per_magnetic_atom": -0.4}, {"order": "spins opposed in all of the Cr–Cr pairs at 6.51 Å, none at 7.80 Å and all at 8.04 Å", "energy_meV_per_magnetic_atom": 0.0}, {"order": "parallel spins", "energy_meV_per_magnetic_atom": 0}]}, "structure": {"cell": {"a": 14.051, "b": 7.804, "c": 6.51, "beta": 89.28}, "sites": [["In", "4i", 0.1779, 0, 0.6055], ["Cr", "2a", 0, 0, 0], ["Br", "4i", 0.1814, 0, 0.2213], ["Br", "4i", 0.3437, 0, 0.7262], ["Br", "8j", 0.0715, 0.2349, 0.7664]], "relaxed_in": "r²SCAN+U+rVV10 (U = 1 eV on Cr)", "starting_structure": "a calculated one from the Alexandria database"}, "ground_state": {"method": "r²SCAN+U+rVV10", "program": "dft", "energy_above_hull_meV_per_atom": 79}, "notes_on_the_results": {"notes": ["By their coarse meshes of k-points, the list's energies can be several meV off.", "The lowest orders that were compared lie within 1 meV per magnetic atom of each other, so in this method the crystal would order only below about 10 K, if at all, unless other pairs of spins couple more strongly.", "The crystal's relaxation moved far from the starting structure.", "Spins are opposed in all of the Cr–Cr pairs at 6.51 Å and in none at 7.80 Å. The spins form alternating (001) layers, 6.5 Å apart. With its spins parallel, the net moment is 4.00 μB per formula unit, which counts the spin outside the spheres too.", "This is the lowest state found from ten collinear starts. The list's distances and energies, per Cr, are from rougher runs with fewer k-points, on the structure relaxed from parallel spins. With the full k-points, and relaxed only where that promised a gain, this state lies 0.7 meV per Cr below parallel spins. Relaxing this order promised next to no gain, so its structure is the one to which the parallel start relaxed. The list leaves out further states, from +0.2 up.", "The electrons with a U may settle in several states, and this is the lowest that a search found in this cell."]}}